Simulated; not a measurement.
{"conductor": "Ru (hcp)", "space_group": "P6_3/mmc (194)", "shape": "a free-standing (11-20) film", "atoms_in_the_bare_cut's_repeat": "Ru4", "nominal_thickness_nm_at_r²SCAN's_lattice": 0.27, "series": ["The (11-20) films of Ru (hcp)"], "about": "The ballistic conductance counts the channels that are open along the current, with the atoms at rest. It's the most that this perfect periodic structure could pass, with ideal contacts, and isn't a resistivity: a real line conducts far less once it's longer than a mean free path, and roughness can scatter its surface's states most.", "method": "Plane-wave PAW DFT in VASP, in r²SCAN, PBEsol, RPBE and PBEsol+SOC, at 450 eV, with the datasets Ru_pv, about 15 Å of vacuum and no dipole correction. The structure is r²SCAN's, and in PBEsol and RPBE it's scaled evenly to that method's own bulk volume, without being relaxed again. PBEsol+SOC adds spin–orbit coupling to PBEsol's converged potential, without further self-consistency. The self-consistent run, which gives the work function, has a Gaussian smearing of 0.06 eV, and k-points that span 60 Å or more. In its fixed potential we took the bands and their slopes at 902 k-points in r²SCAN, on a mesh that is 3 times as fine near the Fermi level. Our own script then continued each level linearly across its cell of that mesh, found the chemical potential at 300 K, and averaged the number of open channels over the electrons' energies. The bulk's values are calculated likewise, along the same direction. The nominal thickness is that of a layer that holds the conductor's atoms at the bulk's mean volume for an atom. The excess energy is at 0 K, over as much of the bulk crystal as its atoms make. 1 fΩ m² is 10⁻¹⁵ Ω m², and one quantum is 77.5 µS.", "structure_found_by": "It's a flat cut through the crystal. It keeps r²SCAN's bulk lattice along its plane, in the shortest repeat. PBEsol relaxed all its atoms, both as cut and from a shaken start with no symmetry. The shaken one ended 0.066 eV lower, and r²SCAN then relaxed that. Longer repeats and other packings weren't searched, so it needn't be the lowest form, and a real film might reconstruct or break up. r²SCAN's relaxation has 0.1 eV of smearing, and k-points that span 40 Å or more. With those it also tried a start with parallel moments and one with mixed signs. The cell is 0.031 eV lower with moments, so it was relaxed again with them, and the other methods start from those. Each method's final run also started from larger moments, whose state is taken, with no further relaxation, if it's over 3 meV lower. Another magnetic order may be lower still.", "tests": "Our sums gave free electrons' exact conductance within 1% in one, two and three dimensions, but they can miscount at a node or a small gap, usually upwards, unless the mesh there is very fine. Several metals' bulk conductances are within about 1% of those that a second code, our DFT code, gave by another method, and CoSi's and CuAl2's within 3%. A finer mesh moved most tested bulks' by at most about 1%. In seven films, of Cu, Ru, Mo, NiAl, MoP, CoSi and NbAs, a cutoff of 600 eV, 5 Å more vacuum, denser k-points or a finer mesh for the bands moved r²SCAN's conductance by at most 1.1%, its excess energy by 0.4% and its work function by 0.03 eV (0.7%). ", "lab_check": "The conductance hasn't been checked against measurements. The work functions missed our check, on 24 clean faces of ten elements, in films of 1.5 nm or more, against Derry, Kern and Worth's recommended values (as arXiv:1902.07811 quotes them). On average r²SCAN's were 0.28 eV (5.9%) off, PBEsol's 0.20 eV (4.2%) and RPBE's 0.41 eV (8.7%), mostly too low, where our mark was 5%. Their changes between faces were 38 to 43% off, against a mark of 35%, though about 89% had the right sign.", "doubts": ["Some of these results are doubtful; see the notes after them."], "results": {"r²SCAN": {"ballistic_conductance_along": {"[0001]": {"in_quanta_of_2e2_over_h_per_nm_of_width": 3.44, "per_area_of_the_cross_section_per_fOhm_m2": 0.985, "the_bulk's_per_fOhm_m2": 1.68, "over_the_bulk's": 0.586, "quanta_with_the_chemical_potential_shifted_by_eV": {"-0.2": 3.62, "-0.1": 3.42, "+0.1": 3.67, "+0.2": 4.37}, "percent_in_the_up_spin": 44, "conductivity_over_the_bulk's_if_all_states_had_one_lifetime": 0.249}, "[1-100]": {"in_quanta_of_2e2_over_h_per_nm_of_width": 3.73, "per_area_of_the_cross_section_per_fOhm_m2": 1.07, "the_bulk's_per_fOhm_m2": 1.41, "over_the_bulk's": 0.758, "quanta_with_the_chemical_potential_shifted_by_eV": {"-0.2": 3.46, "-0.1": 3.5, "+0.1": 4.0, "+0.2": 4.62}, "percent_in_the_up_spin": 33, "conductivity_over_the_bulk's_if_all_states_had_one_lifetime": 0.355}}, "density_of_states_at_the_chemical_potential_per_eV_and_atom_of_the_conductor": 1.05, "the_bulk's_density_of_states": 0.771, "work_function_eV": 4.46, "excess_energy_eV_per_atom": 1.886, "excess_energy_per_nominal_surface_J_m2": 3.02, "moments_in_the_atoms'_spheres_muB": {"least": 0.32, "most": 0.32, "sum": 1.28}}, "PBEsol": {"lengths_scaled_by": 0.9942, "ballistic_conductance_along": {"[0001]": {"in_quanta_of_2e2_over_h_per_nm_of_width": 3.85, "per_area_of_the_cross_section_per_fOhm_m2": 1.11, "the_bulk's_per_fOhm_m2": 1.69, "over_the_bulk's": 0.654, "quanta_with_the_chemical_potential_shifted_by_eV": {"-0.2": 3.78, "-0.1": 3.86, "+0.1": 3.41, "+0.2": 3.07}, "conductivity_over_the_bulk's_if_all_states_had_one_lifetime": 0.212}, "[1-100]": {"in_quanta_of_2e2_over_h_per_nm_of_width": 4.76, "per_area_of_the_cross_section_per_fOhm_m2": 1.37, "the_bulk's_per_fOhm_m2": 1.42, "over_the_bulk's": 0.966, "quanta_with_the_chemical_potential_shifted_by_eV": {"-0.2": 5.09, "-0.1": 5.13, "+0.1": 3.21, "+0.2": 2.51}, "conductivity_over_the_bulk's_if_all_states_had_one_lifetime": 0.331}}, "density_of_states_at_the_chemical_potential_per_eV_and_atom_of_the_conductor": 1.92, "the_bulk's_density_of_states": 0.777, "work_function_eV": 4.59, "excess_energy_eV_per_atom": 2.036, "excess_energy_per_nominal_surface_J_m2": 3.3, "moments_in_the_atoms'_spheres_muB": "none"}, "RPBE": {"lengths_scaled_by": 1.0099, "ballistic_conductance_along": {"[0001]": {"in_quanta_of_2e2_over_h_per_nm_of_width": 3.45, "per_area_of_the_cross_section_per_fOhm_m2": 0.976, "the_bulk's_per_fOhm_m2": 1.65, "over_the_bulk's": 0.592, "quanta_with_the_chemical_potential_shifted_by_eV": {"-0.2": 3.82, "-0.1": 3.7, "+0.1": 3.44, "+0.2": 3.43}, "percent_in_the_up_spin": 44, "conductivity_over_the_bulk's_if_all_states_had_one_lifetime": 0.214}, "[1-100]": {"in_quanta_of_2e2_over_h_per_nm_of_width": 3.8, "per_area_of_the_cross_section_per_fOhm_m2": 1.08, "the_bulk's_per_fOhm_m2": 1.38, "over_the_bulk's": 0.779, "quanta_with_the_chemical_potential_shifted_by_eV": {"-0.2": 4.83, "-0.1": 4.78, "+0.1": 3.55, "+0.2": 3.31}, "percent_in_the_up_spin": 34, "conductivity_over_the_bulk's_if_all_states_had_one_lifetime": 0.322}}, "density_of_states_at_the_chemical_potential_per_eV_and_atom_of_the_conductor": 1.55, "the_bulk's_density_of_states": 0.845, "work_function_eV": 4.36, "excess_energy_eV_per_atom": 1.644, "excess_energy_per_nominal_surface_J_m2": 2.58, "moments_in_the_atoms'_spheres_muB": {"least": 0.19, "most": 0.19, "sum": 0.76}}, "PBEsol+SOC": {"lengths_scaled_by": 0.9942, "ballistic_conductance_along": {"[0001]": {"in_quanta_of_2e2_over_h_per_nm_of_width": 3.79, "per_area_of_the_cross_section_per_fOhm_m2": 1.09, "the_bulk's_per_fOhm_m2": 1.66, "over_the_bulk's": 0.658, "quanta_with_the_chemical_potential_shifted_by_eV": {"-0.2": 3.59, "-0.1": 3.72, "+0.1": 3.5, "+0.2": 3.13}, "conductivity_over_the_bulk's_if_all_states_had_one_lifetime": 0.215}, "[1-100]": {"in_quanta_of_2e2_over_h_per_nm_of_width": 4.66, "per_area_of_the_cross_section_per_fOhm_m2": 1.34, "the_bulk's_per_fOhm_m2": 1.41, "over_the_bulk's": 0.952, "quanta_with_the_chemical_potential_shifted_by_eV": {"-0.2": 4.97, "-0.1": 5.03, "+0.1": 3.23, "+0.2": 2.51}, "conductivity_over_the_bulk's_if_all_states_had_one_lifetime": 0.321}}, "density_of_states_at_the_chemical_potential_per_eV_and_atom_of_the_conductor": 1.9, "the_bulk's_density_of_states": 0.78}}, "agreement_on_the_conductance_per_area": {"[0001]": {"range_across_methods_as_percent_of_their_mean": 13, "it_is": "below the bulk's in every method"}, "[1-100]": {"range_across_methods_as_percent_of_their_mean": 25, "it_is": "below the bulk's in every method"}}, "inside_the_film": {"about": "In r²SCAN. The shares of the conductance along [0001] weigh each state by its projections on the atoms' spheres, which favour d orbitals.", "layers": 2, "spacings_of_the_top_layers_in_the_bulk_and_here_A": [[1.354, 1.002]], "percent_of_the_conductance_by_layer_from_the_top": [["Ru2", 50.0], ["Ru2", 50.0]]}, "structure_in_r²SCAN": {"repeat_A": [[4.2646, 0.0, 0.0], [0.0, 4.6915, 0.0]], "currents'_directions": {"[0001]": [1.0, 0.0, 0.0], "[1-100]": [0.0, 1.0, 0.0]}, "atoms_A": [["Ru", 3.39, 3.264, 7.642], ["Ru", 0.926, 1.451, 7.642], ["Ru", 3.058, 0.918, 8.644], ["Ru", 1.257, -0.895, 8.644]], "their_moments_muB": [0.33, 0.33, 0.33, 0.33]}, "notes_on_the_results": {"doubts": ["It has moments in r²SCAN, unlike the bulk in these runs. r²SCAN tends to overestimate a metal's moments, so they may be too large or spurious.", "The methods differ by over half on the largest moment, which is part of their spread."]}, "run_times": ["r²SCAN relaxation of a bulk crystal, in VASP, 2 runs (2 atoms): 24 to 67 s each on 16 vCPUs (AMD EPYC).", "r²SCAN bands of a bulk crystal, in VASP (2 atoms): 178 s on 16 vCPUs (AMD EPYC).", "PBEsol relaxation of a bulk crystal, in VASP, 2 runs (2 atoms): 9 to 29 s each on 16 vCPUs (AMD EPYC).", "PBEsol bands of a bulk crystal, in VASP (2 atoms): 74 s on 16 vCPUs (AMD EPYC).", "RPBE relaxation of a bulk crystal, in VASP, 2 runs (2 atoms): 18 to 44 s each on 16 vCPUs (AMD EPYC, Intel Xeon).", "RPBE bands of a bulk crystal, in VASP (2 atoms): 67 s on 16 vCPUs (AMD EPYC).", "PBEsol bands with spin–orbit coupling of a bulk crystal, in VASP (2 atoms): 340 s on 16 vCPUs (AMD EPYC).", "PBEsol relaxation of a film, in VASP, 2 runs (4 atoms): 116 to 396 s each on 16 vCPUs (AMD EPYC).", "r²SCAN relaxation of a film, in VASP, 2 runs (4 atoms): 128 to 276 s each on 16 vCPUs (AMD EPYC).", "r²SCAN single point of a film, in VASP, 3 runs (4 atoms): 190 to 343 s each on 16 vCPUs (AMD EPYC).", "r²SCAN bands of a film, in VASP (4 atoms): 4,861 s on 16 vCPUs (AMD EPYC).", "r²SCAN single point of a bulk crystal, in VASP (2 atoms): 169 s on 16 vCPUs (AMD EPYC).", "PBEsol bands of a film, in VASP (4 atoms): 1,506 s on 16 vCPUs (AMD EPYC).", "PBEsol single point of a film, in VASP (4 atoms): 172 s on 16 vCPUs (AMD EPYC).", "PBEsol single point of a bulk crystal, in VASP (2 atoms): 39 s on 16 vCPUs (Intel Xeon).", "RPBE bands of a film, in VASP (4 atoms): 1,363 s on 16 vCPUs (AMD EPYC).", "RPBE single point of a film, in VASP (4 atoms): 227 s on 16 vCPUs (AMD EPYC).", "RPBE single point of a bulk crystal, in VASP (2 atoms): 88 s on 16 vCPUs (AMD EPYC).", "PBEsol bands with spin–orbit coupling of a film, in VASP (4 atoms): 2,751 s on 16 vCPUs (AMD EPYC)."]}